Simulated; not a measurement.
{"formula": "Fe4CuZn4", "space_group": "I4/mmm", "property": "optical response and colour of a metal", "method": {"name": "r²SCAN", "program": "dft", "known_error": "In our tests on 21 metals, its reflectance near 633 nm missed the measured one by 4 percentage points in the median, but by 19 to 28 in copper, TiN and AuAl₂, and in an earlier test by 38 in VN."}, "notes": ["The spectrum is that of independent particles, without local fields or spin–orbit coupling. The free electrons' damping isn't calculated, but taken as 0.1 eV. The transitions between bands are smeared by 0.1 eV, and their lifetimes, which would smooth peaks and dips, are left out.", "A reflectance is a flat surface's at normal incidence, and the colour is that of its mirror reflection in daylight. They and ε are means over polarisations. The film is free-standing and has that mean ε, and the sunlight is AM1.5G. The sphere is far smaller than the wavelength, and a value for a range is a mean over photon energy.", "These are the figures of the magnetic order that is given, and can change much with that order. The plasma energy and colour can be far off if the moments are false.", "The lowest plasmon is taken as the first energy at which ε₁ rises through zero with an ε₂ under 2, or under 5 if that zero is sharp. The strongest peak of energy loss can lie far higher. Over 8 eV ε₁ often grazes zero, so the plasmon can be many eV wide, and another zero could have counted. Its energy hasn't been tested against measurement.", "The remaining notes are on the crystal's structure and ground state.", "r²SCAN puts the magnetic metals Cr, Fe and Co too low in energy beside many of their compounds, so one that has been made can seem unstable, most of all where that element is among its competing phases.", "r²SCAN can give a metal moments that are too large, or that the real one lacks, and can choose the wrong order."], "values": {"unscreened_plasma_energy_of_free_electrons_eV": 6.51, "least_unscreened_plasma_energy_over_polarisations_eV": 6.29, "polarisation_of_plasmon_and_onset": "none, as they are those of the mean ε", "lowest_plasmon_eV": 14.37, "interband_onset_eV": null, "reflectance_percent": {"450 nm": 47, "550 nm": 55, "633 nm": 59, "650 nm": 60}, "permittivity_at_633_nm": {"ε1": -6.2, "ε2": 15}, "interband_ε2": {"0.5 eV": 51, "0.75 eV": 27, "1 eV": 18, "1.25 eV": 16, "1.5 eV": 17, "2 eV": 14, "3 eV": 11, "5 eV": 8.5}, "plasmonic_quality_−ε1/ε2_at_633_nm": 0.41, "colour_CIELAB": {"L*": 79, "a*": 0, "b*": 8, "C*": 8}, "sunlight_absorbed_by_an_opaque_piece_percent": 34, "daylight_through_a_10_nm_film_percent": 31, "width_of_hyperbolic_range_eV": 0.0, "absorption_of_a_small_sphere_in_water_um2_per_um3": {"400 to 700 nm": 20, "700 to 1350 nm": 5.4}, "mean_interband_ε2_from_800_to_2500_nm": 23}, "structure": {"cell": {"a": 8.455, "c": 3.156}, "sites": [["Fe", "8i", 0.342, 0, 0], ["Cu", "2a", 0, 0, 0], ["Zn", "8h", 0.3347, 0.3347, 0]], "relaxed_in": "r²SCAN", "starting_structure": "a calculated one from the Alexandria database"}, "ground_state": {"method": "r²SCAN", "program": "dft", "energy_above_hull_meV_per_atom": 33, "magnetic_order": "ferromagnetic"}, "notes_on_the_results": {"notes": ["The free electrons' plasma energy is 6.51 eV (6.3 across c and 6.9 along c). With the transitions between bands, the lowest plasmon lies at 14.37 eV, where the mean ε₁ rises through zero and ε₂, with the free electrons' part, is 1.0.", "The mean ε₂ of the transitions between bands is already over 1 at 0.3 eV, the lowest energy that is looked at, so no onset is given. A clear window, in which it stays under 1 just above the plasmon, is looked for only where the plasmon lies under 5 eV.", "At 633 nm, depending on the polarisation, it reflects 57% across c and 64% along c, a contrast of 7 points.", "The absorption of a small sphere of it in water has no strong, clear peak between 0.5 and 5 eV, but rises to 58 μm² per μm³ by 5 eV. The sphere's plasmon needs ε₁ near −3.5 and a small ε₂.", "From 2.98 eV to 3.65 eV, ε₁ is negative for one polarisation and positive for another, and that is the widest of several such stretches. But to count as hyperbolic it has to be larger in size than ε₂ in both, and no such range is 0.05 eV wide. Within that stretch it comes nearest at 3.39 eV, where ε is −2.2 + 11i across c and 1.8 + 11i along c."]}, "run_times": {"this_property": ["r²SCAN single point with independent-particle optics (9 atoms, 1,296 k-points, 324-point k-mesh for the optics, 129 bands, k·p interpolation between the k-points, spin-polarised): 2.5 min on 16 vCPUs (Intel Xeon)."]}}